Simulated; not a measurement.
{"formula": "NiO", "space_group": "Fm-3m", "property": "refractive index and optical absorption", "method": {"name": "r²SCAN+U by independent particles, moved to HSE06's gap, without excitons, local fields, phonons or spin–orbit coupling", "program": "dft", "known_error": "We have no test on magnets, and in our tests on 54 other crystals with direct gaps over 1.2 eV, it missed the refractive index measured below the gap by 3% on average."}, "notes": ["In a magnet one shift for all transitions is crude, and those within an ion's own shell, which colour many such crystals, are missing. Its magnetic order, with its orbitals, has less symmetry than the given structure, and so adds to any difference between polarisations. Domains, or warmth, would average that part out.", "The onsets share the error of HSE06's gap. In our tests on 44 magnetic insulators of 3d metals, HSE06 missed the measured gap, mostly an edge of absorption, by 0.7 eV on average, and was usually too wide.", "The remaining notes are on the crystal's structure and ground state.", "In our tests on oxides of divalent Mn or Ni, the gap in r²SCAN with a U was mostly too narrow, by up to 1.8 eV.", "r²SCAN+U can choose the wrong magnetic order, or give one to a crystal that really has none."], "caution": "Some of these results are doubtful; see the notes after them.", "values": {"refractive_index_at_long_wavelengths": 2.19, "electronic_permittivity": 4.78, "refractive_index_at_589_nm": 2.25, "abbe_number": 25, "onset_of_direct_absorption_at_1_per_μm_eV": 4.99, "onset_above_band_gap_eV": 0.51, "onset_of_direct_absorption_at_10_per_μm_eV": 5.02, "direct_absorption_at_589_nm_per_μm": 0, "efficiency_of_an_ideal_solar_cell_0.5_μm_thick_by_direct_absorption_percent": 0.0}, "measured": ["The measured optical gap is 3.8 eV, at an unstated temperature, by optical reflectance, taken here to be of the form with space group Fm-3m (quoted by Aytan et al., arXiv:1710.06386, 2017).", "The measured electronic permittivity is 5.25, at room temperature, by infrared reflectivity, on a single crystal (Kant et al., 2010).", "The measured refractive index is 2.37, for light of 671 nm (assessed by Fleischer et al., U.S. Geological Survey Bulletin 1627, 1984).", "A measured optical gap includes the effect of vibrations, which usually narrow it, by as much as 1 eV in the widest gaps. The exciton's binding lowers it too, and only some calculations include that. It can lie above a calculated one where the gap is indirect or forbidden, or where it is read from a Tauc plot, which depends on the kind of transition that is assumed.", "An index that is measured with visible or near-infrared light lies above its long-wavelength limit, and the more so the nearer the light is to the gap.", "Measured: electronic permittivity 5.4.", "Measured: electronic permittivity 5.7 (298 K).", "Measured: refractive index 2.27 (bunsenite, rock-salt, at 671 nm)."], "structure": {"cell": {"a": 4.183}, "sites": [["Ni", "4a", 0, 0, 0], ["O", "4b", 0.5, 0.5, 0.5]], "relaxed_in": "r²SCAN+U (U = 2.4 eV on Ni)", "starting_structure": "a measured one from the Crystallography Open Database"}, "ground_state": {"method": "r²SCAN+U", "program": "dft", "energy_above_hull_meV_per_atom": 0, "magnetic_order": "antiferromagnetic"}, "notes_on_the_results": {"notes": ["Every transition is moved up by 1.12 eV, which makes the least direct gap 4.99 eV, as in HSE06. The band gap in HSE06 is 4.47 eV, and without phonons nothing is absorbed between the two.", "The transition across r²SCAN+U's least direct gap is weak: its Kane energy 2|p|²/m is 0.46 eV, as a mean over polarisations. The first transition at that point whose mean Kane energy is 1 eV or more lies 0.36 eV higher. But absorption is strong just above that gap, so the transition across the least direct gap doesn't describe the edge.", "Up to 12 eV, the mean ε₂, smoothed, has peaks of 14 at 5.8 eV and 3.3 at 10.5 eV.", "The order of its spins splits polarisations that the given structure makes alike, so the spread of the onsets is unsure, and the birefringence may owe something to that order.", "The remaining notes are on the crystal's structure and ground state.", "The lowest calculated mixture of competing phases rests on the fitted energy of Ni, with which that metal's compounds are usually off by 0.1 eV for each of its atoms, and seldom by over 0.3. Alloys and other metal-rich compounds of Ni are left out in r²SCAN+U, and one of them might lower the mixture."]}, "run_times": {"this_property": ["HSE06 single point with band energies (4 atoms, 196 k-points, bands at 4 k-points, spin-polarised): 20 s on 16 vCPUs (Intel Xeon).", "r²SCAN+U single point with independent-particle optics, 2 runs (4 atoms, 1,323 k-points, spin-polarised): 9 s (1 k-point for the optics, 17 empty bands) and 2.4 min (21 empty bands) on 4 vCPUs (Intel Xeon).", "Together these used 15 vCPU-minutes."]}}